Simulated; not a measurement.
{"formula": "Al2O3", "space_group": "R-3c", "property": "sound speeds, the Debye temperature, and rough estimates of the thermal conductivity", "method": {"name": "Christoffel's equation for sound, starting from the crystal as relaxed in SCAN", "program": "VASP 6.6.1", "run_in": "SCAN", "by_quantity": ["Debye temperature, longitudinal speed of sound, transverse speed of sound: SCAN, from the elastic constants"], "in_general": "The elastic constants, from strained cells in the ground state's own method, give the speeds and the Debye temperature. Cahill's model gives the conductivity of a glass, and Slack's formula a rough one for the crystal, with no scattering calculated and the anharmonicity guessed from Poisson's ratio. In our test on 51 measured crystals, with r²SCAN's elastic constants, Slack's was typically off by a factor of 2.6, either way. The ground state's own program gives the stresses. Our own scripts fit the elastic constants to them, and apply the published formulas."}, "structure": {"cell": {"a": 4.749, "c": 12.963}, "sites": [["Al", "12c", 0, 0, 0.1481], ["O", "18e", 0.3061, 0, 0.25]], "relaxed_in": "SCAN", "starting_structure": "a measured one from the Crystallography Open Database"}, "values": {"longitudinal_sound_speed_of_a_polycrystal_in_km/s": 11.02, "shear_sound_speed_of_a_polycrystal_in_km/s": 6.49, "Debye_mean_of_the_sound_speeds_in_km/s": 7.18, "highest_sound_speed_in_any_direction_in_km/s": 11.39, "lowest_sound_speed_in_any_direction_in_km/s": 5.92, "acoustic_impedance_of_a_polycrystal_in_MRayl": 44.2, "Debye_temperature_from_the_elastic_constants_in_K": 1049, "least_lattice_thermal_conductivity_at_300_K_by_Cahill's_model_in_W/(m_K)": 1.81, "lattice_thermal_conductivity_at_300_K_by_Slack's_formula_in_W/(m_K)": 54.4}, "notes_on_the_results": {"notes": ["Sound, from the elastic constants by VASP's SCAN: in a polycrystal 11.02 km/s lengthwise and 6.49 in shear, from a bulk modulus of 262 GPa, a shear modulus of 169 GPa and a density of 4.01 g/cm³. Its acoustic impedance is 44.2 MRayl.", "The three waves' speeds in km/s are 11.30, 6.79 and 5.92 along a; 11.32, 6.19 and 6.19 along c. Over all directions they range from 5.92 to 11.39.", "Debye temperature: 1049 K, from a mean speed of 7.18 km/s, which is over the single crystal's directions and weights the slowest waves most.", "Cahill's model gives 1.81 W/(m K) at 300 K for the conductivity that its lattice would have as a glass, which is roughly the least that it could have.", "Slack's formula gives 54 W/(m K) at 300 K, for 10 atoms in the primitive cell and a Grüneisen parameter of 1.43, which is only guessed from Poisson's ratio, 0.23. No scattering of phonons was calculated."]}, "run_times": {"this_calculation": ["The learned potential PET-OMat, finite-difference Hessian to precondition DFT's relaxation, 4 runs (10 atoms): 8 to 9 s each on 4 vCPUs (Intel Xeon), summing to 34 s.", "VASP, SCAN relaxation in a fixed cell for the elastic constants, 4 runs (10 atoms, 6×6×6 k-mesh, 3 steps): 92 s to 2.2 min each on 16 vCPUs, summing to 7.1 min.", "Together these used 1.9 vCPU-hours."]}}